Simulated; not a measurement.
{"formula": "HfRh3", "space_group": "Pm-3m", "property": "relaxed structure and ground state", "method": {"name": "SCAN", "program": "VASP 6.6.1", "in_general": "The crystal is relaxed with density functional theory in VASP, a plane-wave PAW code, using SCAN, a meta-GGA functional, with spin. DFT starts from a learned potential's guess (PET-MAD or PET-OMat) where that lies near the starting structure, and from the starting structure too where the guess goes far. A few collinear magnetic orders are tried wherever a moment survives, and the relaxation keeps the starting symmetry unless such an order lowers it. All this is at 0 K, for perfectly ordered crystals, without zero-point energy, spin–orbit coupling, a Hubbard U or long-range dispersion forces. VASP gives the energies, forces and stresses, and our own optimiser moves the atoms and the cell, with the stress corrected for the finite cutoff."}, "structure": {"cell": {"a": 3.892}, "sites": [["Hf", "1a", 0, 0, 0], ["Rh", "3c", 0, 0.5, 0.5]], "relaxed_in": "SCAN", "starting_structure": "a measured one from the Crystallography Open Database", "before_relaxation": {"space_group": "Pm-3m", "cell": {"a": 3.911}, "sites": [["Hf", "1a", 0, 0, 0], ["Rh", "3c", 0, 0.5, 0.5]]}}, "values": {"volume_Å3_per_atom": 14.74, "density_g_per_cm3": 13.72, "formation_energy_eV_per_atom": -0.823, "band_gap_eV": 0.0, "magnetic_order": "none"}, "measured": ["Measured at an unlisted temperature: a = 3.911 Å (Transactions of the American Institute of Mining, Metallurgical and Petroleum Engineers 215, 976, 1959; COD 1537856). The relaxed volume is 1.4% smaller."], "notes_on_the_results": {"notes": ["Relaxed HfRh₃: space group Pm-3m, 4 atoms in the primitive cell, 14.74 Å³ per atom, 13.72 g/cm³", "Neighbours: Hf has 12 Rh at 2.75 Å [cuboctahedron]. Rh has 4 Hf at 2.75 Å and 8 Rh at 2.75 Å [cuboctahedron]. The shortest Hf–Hf distance is 3.89 Å.", "Formation energy: −0.823 eV per atom, from hcp Hf (space group P6_3/mmc) and fcc Rh (space group Fm-3m).", "Magnetism: no moments. No lower state came from starting with parallel spins.", "Band gap (SCAN): none, so it is a metal. The density of states at the Fermi level, averaged over about 0.1 eV, is 0.73 per eV per atom."]}, "run_times": {"this_calculation": ["VASP, SCAN single point, 3 runs (4 atoms, light settings): from 33 s (500 k-points) to 95 s (500 k-points, spin-polarised) on 4 vCPUs (Intel Xeon), summing to 3.1 min.", "The learned potential PET-OMat, finite-difference Hessian to precondition DFT's relaxation, 2 runs (4 atoms): 6 to 7 s each on 4 vCPUs (AMD EPYC).", "VASP, SCAN relaxation (4 atoms, 500 k-points, 3 steps): 96 s on 4 vCPUs (Intel Xeon).", "VASP, SCAN relaxation (4 atoms, 2,048 k-points, 3 steps): 2.3 min on 16 vCPUs (AMD EPYC).", "VASP, SCAN single point with band energies (4 atoms, 686 k-points, bands at 85 k-points): 1.9 min on 4 vCPUs (Intel Xeon).", "Together these used 64 vCPU-minutes."]}}